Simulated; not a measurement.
{"formula": "Sc4Se3S", "space_group": "Cmmm", "property": "orbital make-up of the electronic states", "method": {"name": "r²SCAN, with Löwdin's projections of the states", "program": "our DFT code", "known_error": "In our tests on 61 crystals, our DFT code and VASP agreed within 0.05 eV on a centre and 1 point on a share nine times in ten, but another choice of orbitals often changes a share by 10 to 60% of itself, and typically moves a centre by 0.1 eV, or by 0.3 for an early metal's d and 0.7 for a metal's p."}, "notes": ["Our DFT code projects the states on free atoms' orbitals, made orthogonal by Löwdin's method, and our own script averages over energy, so counts and shares are approximate.", "A shell's centre is the mean energy of the middle 80% of its filled states, over all its element's atoms, and its marks are the means around their 10% and 90% points. Its count includes its share of the bonds, so a formally empty shell has one too.", "Energies are from the Fermi level, and states are counted down to −17 eV. A shell may have gaps between its marks, so its centre is a mean and needn't be a level. Weight in a distant band can pull a mark far out, and the centre too.", "Densities of states are of both spins, and are converged to about 5%, except beside narrow peaks and in dips. Those at the Fermi level are averaged over about 0.1 eV, so beside a steep edge they take in its tail.", "The rest of the states lies in shells that aren't named, such as most elements' outer s, or in no orbital, as between the atoms. Most metals' empty p shells aren't projected on, so their neighbours' counts and shares take in part of that weight.", "The d shell of Sc is wide enough to take in part of the neighbours' states, so its weight in the filled states and at the Fermi level can be too high.", "These states are calculated without spin–orbit coupling, which would split Se 4p."], "structure": {"cell": {"a": 7.668, "b": 10.813, "c": 3.807}, "sites": [["Sc", "4g", 0.2251, 0, 0], ["Sc", "4j", 0, 0.2347, 0.5], ["Se", "2c", 0.5, 0, 0.5], ["Se", "4e", 0.25, 0.25, 0], ["S", "2d", 0, 0, 0.5]], "relaxed_in": "r²SCAN", "starting_structure": "a calculated one from the Alexandria database"}, "values": {"filled_shells": {"Sc 3d": {"electrons_per_atom": 2.0, "centre_eV": -3.28, "lower_mark_eV": null, "upper_mark_eV": -0.2}, "Se 4p": {"electrons_per_atom": 4.8, "centre_eV": -5.05, "lower_mark_eV": -6.6, "upper_mark_eV": -3.7}, "S 3p": {"electrons_per_atom": 4.7, "centre_eV": -5.92, "lower_mark_eV": -7.0, "upper_mark_eV": -4.8}}, "states_at_the_fermi_level_per_eV_per_atom": 0.5, "mean_states_per_eV_per_atom_in_ranges_from_the_fermi_level": {"−1.5 to 0 eV": 0.32, "−0.3 to 0 eV": 0.47, "0 to 0.3 eV": 0.55, "0 to 1.5 eV": 1.05}, "shares_at_the_fermi_level_percent": {"Sc 3d": 88, "Se 4p": 4, "S 3p": 1, "the rest": 7}, "states_at_the_fermi_level_per_eV_per_atom_of_its_element": {"Sc 3d": 0.88, "Se 4p": 0.058, "S 3p": 0.026}}, "ground_state": {"method": "r²SCAN", "program": "our DFT code", "energy_above_hull_meV_per_atom": 36, "magnetic_order": "none"}, "notes_on_the_results": {"notes": ["Part of Sc 3d lies far down, among the s bands, which pull its lower mark down to −9.3 eV, so that isn't given as a value.", "Within 1.5 eV of the Fermi level the density of states, per eV and atom and averaged over about 0.1 eV, is highest (2.12) at the upper end of that range. Within 1.5 eV of the Fermi level it is lowest (0.11) at the lower end of that range."]}, "run_times": {"this_property": ["Our DFT code, r²SCAN single point with density of states (8 atoms, 324 k-points, 2,057-point k-mesh for the density of states): 18 s on 16 vCPUs (AMD EPYC)."]}}